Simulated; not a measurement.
{"formula": "Pb", "space_group": "Fm-3m", "property": "the elastic constants, and the bulk, shear and Young's moduli", "method": {"name": "small strains, starting from the crystal as relaxed in r²SCAN", "program": "our DFT code", "run_in": "r²SCAN", "as_run": ["Our DFT code strained the relaxed crystal, in r²SCAN."], "in_general": "The cell is strained slightly along each independent direction, its atoms are relaxed, and the elastic constants are read from the stresses, in the ground state's own method and magnetic order. The moduli are Hill's means for a dense polycrystal at 0 K. They say how a perfect crystal gives at first, and nothing of when it yields or breaks. Our DFT code, VASP or ABINIT gives the forces and stresses, and our own scripts fit the constants to them. Outside our DFT code they also relax the atoms, and they correct VASP's stress for its cutoff."}, "notes": ["Our DFT code strained the relaxed crystal, in r²SCAN."], "caution": "Some of these results are doubtful; see the notes after them.", "values": {"bulk_modulus_in_GPa": 44, "shear_modulus_in_GPa": 11, "Young's_modulus_in_GPa": 30}, "structure": {"cell": {"a": 4.997}, "sites": [["Pb", "4a", 0, 0, 0]], "relaxed_in": "r²SCAN", "starting_structure": "a measured one from the Crystallography Open Database"}, "notes_on_the_results": {"notes": ["Elastic constants in GPa (atoms relaxed under strains of about 2%): C₁₁ = 51.5, C₁₂ = 40.8, C₄₄ = 17.2.", "A polycrystal, by Hill's mean: bulk modulus 44.3 GPa, shear modulus 10.8 GPa, Young's modulus 29.9 GPa, Poisson's ratio 0.39. The crystal is so anisotropic that the mean is only a rough guide, since Reuss's and Voigt's bounds put the shear modulus between 9.1 and 12.4 GPa."]}, "run_times": {"this_calculation": ["Our DFT code, r²SCAN relaxation in a fixed cell for the elastic constants, 2 runs (1 atom, 23×23×23 k-mesh, 1 step): 4 to 7 s each on 16 vCPUs (AMD EPYC)."]}}